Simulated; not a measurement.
{"formula": "PdP3", "space_group": "Im-3", "property": "thermal expansion", "method": {"name": "the quasi-harmonic approximation to first order (Grüneisen's relation), by finite displacements in r²SCAN", "program": "The DFT code for the forces and stresses, with our own scripts for the phonons and their sums", "known_error": "In our test of r²SCAN on 24 metals, mostly elements, the mean coefficient near 300 K was typically 10% from the measured one, and nine in ten were within 27%."}, "notes": ["The phonons are frozen waves at one special wavevector, in a supercell of 32 atoms, with the crystal pulled and pushed by up to 0.8%.", "The modes and the stiffness are kept as at 0 K, so above 300 K a real crystal's coefficient usually rises further than these do.", "The full quasi-harmonic approximation, which lets the crystal soften as it swells and here, as a simplification, takes each frequency as a straight line in the strain, is no surer than the first order.", "In our test, a finer set of wavevectors typically moved the Grüneisen parameter of a group of modes by under 0.1, but by up to 0.4, and its mean frequency by up to 6%.", "The listed modes are at the volume of 0 K, and their Grüneisen parameters are for pressure from all sides. A single mode's is less sure than a group's, above all at a low frequency.", "Left out are defects, melting and other changes of phase, and any anharmonicity beyond the modes' shift with strain.", "A mean coefficient is over the directions, and at one temperature unless a range is named. The bulk moduli are Reuss's bound. Those at 0 and 300 K are the static lattice's at those temperatures' volumes, so they have only the softening that comes from swelling. The modes are grouped by frequency, and their Grüneisen parameters are weighted by heat capacity. Those, the thermal pressures and any compliances are at the volume of 0 K with zero-point motion, and the mean coefficient is the thermal pressure over three times the modulus there."], "values": {"mean_linear_expansion_at_300_K_1e-6_per_K": 8.6, "mean_linear_expansion_by_temperature_1e-6_per_K": {"100 K": 4.0, "200 K": 7.4, "300 K": 8.6, "400 K": 9.2, "500 K": 9.5, "700 K": 9.8, "1000 K": 10.0, "1300 K": 10.2}, "mean_linear_expansion_from_300_to_1000_K_1e-6_per_K": 9.6, "fully_quasi_harmonic_expansion_at_300_K_1e-6_per_K": 9.0, "electrons_part_of_expansion_1e-6_per_K": 0.1, "mean_gruneisen_parameter_at_300_K": 1.39, "mean_frequency_by_third_of_the_modes_cm-1": {"lowest": 138, "middle": 259, "highest": 391}, "gruneisen_parameter_by_third_of_the_modes": {"lowest": 1.4, "middle": 1.5, "highest": 1.2}, "part_of_mean_expansion_by_third_of_the_modes_1e-6_per_K": {"lowest": 3.3, "middle": 3.1, "highest": 2.2}, "thermal_pressure_at_300_K_MPa_per_K": 2.9, "zero_point_swelling_percent_of_volume": 0.55, "volume_at_300_K_Å3_per_atom": 17.28, "density_at_300_K_g_per_cm3": 4.79, "static_bulk_modulus_GPa": 116, "bulk_modulus_at_0_K_GPa": 113, "bulk_modulus_at_300_K_GPa": 111, "heat_capacity_at_constant_pressure_at_300_K_J_per_K_mol_atoms": 22.1, "specific_heat_at_300_K_J_per_g_K": 0.443, "electrons_part_of_heat_capacity_J_per_K_mol_atoms": 0.3, "calculated_wavevectors": [{"at": "H", "modes_as_cm-1_and_gruneisen_parameter": [[95, 0.7], [95, 0.7], [95, 0.7], [124, 1.1], [124, 1.1], [124, 1.1], [151, 1.7], [151, 1.7], [151, 1.7], [152, 1.5], [152, 1.5], [152, 1.5], [159, 1.9], [162, 2.1], [162, 2.1], [166, 1.9], [166, 1.9], [166, 1.9], [215, 0.24], [215, 0.24], [215, 0.24], [273, 2.25], [273, 2.25], [273, 2.25], [273, 1.25], [273, 1.25], [273, 1.25], [300, 1.87], [300, 1.87], [300, 1.87], [313, 1.76], [313, 1.76], [313, 1.76], [315, 1.23], [315, 1.23], [386, 1.34], [386, 1.34], [387, 1.31], [401, 1.16], [401, 1.16], [401, 1.16], [408, 1.22], [408, 1.22], [408, 1.22], [412, 1.33], [431, 0.91], [431, 0.91], [455, 1.02]]}]}, "measured": ["Measured: density 5.787 g/cm³ (x-ray)."], "structure": {"cell": {"a": 8.181}, "sites": [["Pd", "8c", 0.25, 0.25, 0.25], ["P", "24g", 0, 0.1346, 0.3638]], "relaxed_in": "r²SCAN", "starting_structure": "a calculated one from the Materials Project"}, "ground_state": {"method": "r²SCAN", "program": "dft", "energy_above_hull_meV_per_atom": 81, "magnetic_order": "none"}, "notes_on_the_results": {"notes": ["The wavevectors were chosen by the learned potentials PET-OMAD and PET-MAD, which give 9.5 and 8.6 × 10⁻⁶/K for the mean coefficient at 300 K, on structures that the potentials relaxed and DFT didn't. In our tests such a set typically missed a denser one's mean coefficient by 1%, and one time in ten by 4%.", "No mode at these wavevectors has a negative Grüneisen parameter.", "In DFT the crystal has no imaginary mode at the wavevectors that were calculated for these numbers, near the volume that zero-point motion gives it. The electrons are smeared by 0.25 eV, which can hide an instability that comes from states near the Fermi level. The crystal is stable throughout the zone in the learned potentials PET-OMAD, PET-MAD and PET-OMat, on structures that the potentials relaxed and DFT didn't.", "A separate calculation of its harmonic spectrum, by frozen waves, found no imaginary mode at its own wavevectors."]}, "run_times": {"this_property": ["The learned potential PET-OMAD, relaxation, and quasi-harmonic phonons in supercells (16-atom unit cell): 2.9 min on 4 vCPUs (AMD EPYC).", "The learned potential PET-MAD, relaxation, and quasi-harmonic phonons in supercells (16-atom unit cell): 2.9 min on 4 vCPUs (AMD EPYC).", "The learned potential PET-OMat, relaxation, and quasi-harmonic phonons in supercells (16-atom unit cell): 3.0 min on 4 vCPUs (AMD EPYC).", "r²SCAN single point, 10 runs (16 atoms, 6×6×6 k-mesh): 14 to 18 s each on 4 vCPUs (Intel Xeon), summing to 2.8 min.", "r²SCAN single point, 6 runs (32 atoms, 48 k-points): 17 to 21 s each on 16 vCPUs (AMD EPYC), summing to 1.9 min.", "Together these used 76 vCPU-minutes."]}}